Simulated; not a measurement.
{"formula": "Mg3Ni4Al", "space_group": "P4/mmm", "property": "plasma frequency and Fermi velocity", "method": {"name": "r²SCAN", "program": "The DFT code and BoltzTraP2 26.3.1", "known_error": "In our tests on 28 metals, its plasma frequencies missed the measured ones by 13% in the median and were mostly too high, most of all in the magnets Fe and FeSn, at 1.7 and 2.6 times the measured."}, "notes": ["BoltzTraP2 interpolated the bands from 1200 irreducible k-points. The sums over the Fermi surface are at 300 K, without spin–orbit coupling. The plasma frequency is Drude's, unscreened. All electrons are taken to have one mean free path λ, which isn't calculated. Correlations that make electrons heavier are left out."], "values": {"plasma_frequency_eV": 5.08, "rms_fermi_velocity_1e5_m_per_s": 5.78, "resistivity_times_mean_free_path_1e-16_ohm_m2": 12.1, "lowest_plasma_frequency_eV": 4.93, "highest_plasma_frequency_eV": 5.39, "resistivity_times_mean_free_path_along_best_axis_1e-16_ohm_m2": 11.8, "resistivity_times_mean_free_path_along_worst_axis_1e-16_ohm_m2": 12.2}, "structure": {"cell": {"a": 2.894, "c": 12.617}, "sites": [["Mg", "1a", 0, 0, 0], ["Mg", "2g", 0, 0, 0.2579], ["Ni", "2h", 0.5, 0.5, 0.1299], ["Ni", "2h", 0.5, 0.5, 0.3925], ["Al", "1b", 0, 0, 0.5]], "relaxed_in": "r²SCAN", "starting_structure": "a calculated one from the Alexandria database"}, "ground_state": {"method": "r²SCAN", "program": "dft", "energy_above_hull_meV_per_atom": 45, "magnetic_order": "none"}, "notes_on_the_results": {"notes": ["The plasma frequency is 4.93 eV in the ab plane and 5.39 along c, with a root mean square of 5.08. On their own k-mesh, these sums have 0.39 states per eV and atom at the Fermi level.", "The resistivity times λ is 12.2 × 10⁻¹⁶ Ω m² in the ab plane and 11.8 along c, with a harmonic mean of 12.1."]}, "run_times": {"this_property": ["r²SCAN single point with band energies, 2 runs (8 atoms, 392 k-points): 15 s (bands at 84 k-points) and 20 s (bands at 200 k-points) on 4 vCPUs (AMD EPYC).", "r²SCAN single point with band energies, 5 runs (8 atoms, 392 k-points): from 9 s (bands at 320 k-points) to 17 s (bands at 1,200 k-points) on 16 vCPUs (AMD EPYC), summing to 56 s.", "BoltzTraP2, band interpolation and Boltzmann transport, 4 runs (8 atoms, 9 bands): from 8 s (84 irreducible k-points) to 15 s (1,200 irreducible k-points) on 4 vCPUs (AMD EPYC), summing to 42 s.", "Together these used 20 vCPU-minutes."]}}